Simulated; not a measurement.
{"formula": "Au8GeSb2", "space_group": "C2/m", "property": "Mössbauer parameters", "of": {"nucleus": "197Au"}, "method": {"name": "r²SCAN", "program": "dft", "known_error": "Those of linear gold(I) were 11 to 38% too small, and those of square-planar gold(III) up to 1.9 mm/s off, most of all where the measured one is near zero."}, "notes": ["Spin–orbit coupling is left out, which can move the gradients at and beside Au and Sb. In our tests it moved some heavy elements' by next to nothing, and Bi's in Bi₂Se₃ by over half.", "Where the asymmetry is near 1, the signs and Vzz's axis say little."], "caution": "Some of these results are doubtful; see the notes after them.", "structure": {"cell": {"a": 18.979, "b": 4.046, "c": 5.789, "beta": 95.73}, "sites": [["Au", "4i", 0.0757, 0, 0.4139], ["Au", "4i", 0.1348, 0, 0.8918], ["Au", "4i", 0.2652, 0, 0.1864], ["Au", "4i", 0.4656, 0, 0.2603], ["Ge", "2a", 0, 0, 0], ["Sb", "4i", 0.3231, 0, 0.638]], "relaxed_in": "r²SCAN", "starting_structure": "a calculated one from the Alexandria database"}, "values": {"sites": {"Au1": {"isomer_shift_mm_per_s": null, "quadrupole_splitting_mm_per_s": 0.34, "Vzz_1e21_V_per_m2": 3.19, "asymmetry": 0.02, "Vzz_axis": "at 82° to its shortest bond (to Ge)"}, "Au2": {"isomer_shift_mm_per_s": null, "quadrupole_splitting_mm_per_s": 1.13, "Vzz_1e21_V_per_m2": 9.42, "asymmetry": 0.91, "Vzz_axis": "at 54° to its shortest bond (to Ge)"}, "Au3": {"isomer_shift_mm_per_s": null, "quadrupole_splitting_mm_per_s": 0.59, "Vzz_1e21_V_per_m2": 5.22, "asymmetry": 0.67, "Vzz_axis": "at 84° to its shortest bond (to Sb)"}, "Au4": {"isomer_shift_mm_per_s": null, "quadrupole_splitting_mm_per_s": 0.96, "Vzz_1e21_V_per_m2": 9.06, "asymmetry": 0.0, "Vzz_axis": "at 55° to its shortest bond (to Ge)"}}}, "ground_state": {"method": "r²SCAN", "program": "dft", "energy_above_hull_meV_per_atom": 91, "magnetic_order": "none"}, "notes_on_the_results": {"notes": ["The parameters are for atoms at rest. Velocities are for the γ ray of 77.3 keV. The splitting has the sign of eQVzz, for the ground level's tabulated quadrupole moment Q of +547 mb (Stone, IAEA, INDC(NDS)-0833, 2021). A site's number counts its element's sites in the structure's order.", "At Au1 the isomer shift comes out as +1.88 mm/s.", "At Au1, a coarser mesh of k-points changes the quadrupole splitting by 0.02 mm/s.", "At Au2 the isomer shift comes out as +0.95 mm/s.", "At Au3 the isomer shift comes out as +2.05 mm/s.", "At Au4 the isomer shift comes out as +1.06 mm/s.", "By Löwdin's projections in the DFT code, Au2's d orbitals hold 9.74 electrons, and dxy + dx²−y² − (dxz + dyz)/2 − dz² is −0.03, with z along the axis of Vzz; Au3's d orbitals hold 9.67 electrons, and dxy + dx²−y² − (dxz + dyz)/2 − dz² is −0.02, with z along the axis of Vzz; Au4's d orbitals hold 9.70 electrons, and dxy + dx²−y² − (dxz + dyz)/2 − dz² is −0.01, with z along the axis of Vzz. These counts move charge from anions to cations, so they compare only between sites with like neighbours, and to about 0.03 electron. A positive imbalance makes Vzz more positive, but uneven p orbitals, which aren't counted, often outweigh it.", "The isomer shift is against a source in Pt, from the density at the nucleus by a straight line that is fitted to the measured shifts of 12 sites. It misses those by nearly a fifth of their range, so the shift isn't given as a value."]}, "run_times": {"this_property": ["r²SCAN single point with electric field gradients (11 atoms, 972 k-points): 46 s on 16 vCPUs (Intel Xeon).", "r²SCAN single point with electric field gradients on a coarser k-mesh as a check (11 atoms, 450 k-points): 63 s on 4 vCPUs (Intel Xeon).", "r²SCAN single point (11 atoms, 392 k-points): 37 s on 16 vCPUs (Intel Xeon).", "Together these used 26 vCPU-minutes."]}}